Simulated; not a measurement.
{"formula": "Nb2O5", "space_group": "C2/m", "property": "electronic permittivity and Born charges", "method": {"name": "HSE06 perturbation theory, with the ions held, on the structure from r²SCAN", "program": "dft", "known_error": "In our tests of HSE06 on 19 crystals without moments, the electronic permittivity was typically 2% from the measured one, and at worst 35% too low."}, "notes": ["The indices and the reflectance, at normal incidence, hold well below the gap and above the vibrations, and the polarisability is by Clausius and Mossotti's relation. A single permittivity is a mean over directions, and the single index and the reflectance follow from the mean electronic permittivity. The principal indices are listed lowest first, and the birefringence is their spread.", "Tensors have x along a and y in the plane of a and b, and a Born tensor is that of the atom at its site's listed position, with a row for each direction of the field. An element's sites are numbered in the structure's order.", "The structure's stability wasn't tested in HSE06.", "The remaining notes are on the crystal's structure and ground state.", "The gap in r²SCAN is typically 20 to 30% too narrow, by our tests."], "caution": "The crystal's structure or ground state is in some doubt; see the notes after the results.", "values": {"electronic_permittivity": 4.38, "refractive_index": 2.09, "principal_refractive_indices": [2.062, 2.066, 2.147], "birefringence": 0.085, "reflectance_below_the_gap": 0.125, "electronic_polarisability_Å3_per_formula_unit": 12.4, "electronic_permittivity_tensor": [[4.36, 0, 0.15], [0, 4.25, 0], [0.15, 0, 4.51]], "born_charges_e": [{"site": "Nb", "mean": 6.83, "tensor": [[6.89, 0, 0.37], [0, 6.61, 0], [0.37, 0, 6.98]]}, {"site": "O1", "mean": -2.89, "tensor": [[-6.64, 0, -0.91], [0, -0.88, 0], [-0.94, 0, -1.15]]}, {"site": "O2", "mean": -2.47, "tensor": [[-1.07, 0, -0.21], [0, -1.06, 0], [-0.06, 0, -5.27]]}, {"site": "O3", "mean": -2.92, "tensor": [[-2.5, 0, 0.3], [0, -5.1, 0], [0.16, 0, -1.14]]}]}, "measured": ["Measured on Nb2O5 (B, C2/c): refractive index 2.64 (at 632.8 nm)."], "structure": {"cell": {"a": 12.895, "b": 3.824, "c": 3.983, "beta": 90.7}, "sites": [["Nb", "4i", 0.1464, 0, 0.0665], ["O", "2a", 0, 0, 0], ["O", "4i", 0.1488, 0, 0.5121], ["O", "4i", 0.3152, 0, 0.996]], "relaxed_in": "r²SCAN", "starting_structure": "a calculated one from the Materials Project"}, "ground_state": {"method": "r²SCAN", "program": "dft", "energy_above_hull_meV_per_atom": 8, "magnetic_order": "none"}, "notes_on_the_results": {"notes": ["The remaining notes are on the crystal's structure and ground state.", "The crystal lies 8 meV per atom above another structure of this formula, a measured one (COD 1528678) in space group C2/c."]}, "run_times": {"this_property": ["HSE06 single point (7 atoms, 30 k-points): 14 s on 16 vCPUs (AMD EPYC).", "HSE06 DFPT permittivity and Born charges with their ground state (7 atoms, 30 k-points): 83 s on 16 vCPUs (AMD EPYC).", "HSE06 DFPT permittivity and Born charges with their ground state (7 atoms, 100 k-points, 120-point k-mesh for the field's response in a reduced basis, 4×4×4 k-mesh for the exact exchange in that response): 23 min on 32 vCPUs (Intel Xeon).", "Together these used 13 vCPU-hours."]}}